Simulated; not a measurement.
{"material": "amorphous Ge₃₇Sb₅Se₅₈", "nominal_atomic_percent": {"Ge": 37.0, "Sb": 5.0, "Se": 58.0}, "how_its_cells_were_made": "A learned potential (a NEP) cooled 6 melts of about 100 atoms (starting temperature 1200 K) at 0.7 K/ps, under 0.3 GPa, and another, PET-MAD, annealed them. VASP, in r²SCAN+rVV10 without spin, then relaxed each glass's atoms and volume at 0 K. The melts were cooled under a load, which was chosen to bring six trial glasses near their measured densities. So fast a quench leaves more disorder than a real glass has, and the composition may really crystallise or unmix.", "cell": "Number 6 of 6. One cell's values scatter about the glass's.", "atoms_in_the_cell": {"Ge": 37, "Sb": 6, "Se": 58}, "structure": {"method": "A learned potential's quench, last relaxed in r²SCAN+rVV10 by our DFT code.", "cubic_cell_side_angstrom": 14.213, "positions_angstrom": {"Ge": [[6.76, 9.1, 6.47], [1.7, 4.09, 6.61], [10.73, 3.0, 0.32], [3.29, 5.16, 1.24], [13.18, 6.21, 5.06], [13.44, 8.22, 11.82], [10.02, 0.4, 8.41], [13.29, 4.62, 11.98], [9.6, 1.89, 2.41], [4.72, 1.76, 1.39], [13.17, 3.66, 0.15], [6.54, 13.31, 2.88], [5.4, 5.21, 6.93], [1.2, 7.83, 2.71], [9.29, 12.41, 11.17], [2.23, 11.58, 7.38], [7.89, 5.62, 7.28], [12.81, 5.01, 8.31], [3.53, 3.05, 9.54], [9.77, 13.58, 1.96], [4.54, 4.72, 3.3], [6.16, 9.77, 12.32], [1.07, 0.71, 10.97], [6.95, 5.11, 3.35], [6.77, 2.42, 8.96], [0.73, 11.49, 10.6], [2.88, 14.19, 12.64], [9.97, 10.56, 4.34], [3.11, 8.78, 0.02], [13.03, 0.29, 1.44], [12.04, 8.8, 2.87], [9.43, 5.28, 5.27], [1.71, 13.08, 5.45], [4.96, 11.55, 5.54], [12.41, 13.99, 4.86], [6.4, 7.77, 1.0], [6.85, 13.78, 13.17]], "Sb": [[5.98, 6.78, 10.31], [10.23, 8.81, 11.3], [7.08, 4.05, 13.35], [1.43, 0.08, 2.04], [12.95, 2.29, 8.15], [4.04, 13.14, 8.69]], "Se": [[6.37, 11.45, 7.42], [11.78, 6.68, 6.93], [0.41, 10.16, 12.54], [7.68, 0.49, 7.98], [4.08, 13.79, 5.63], [12.38, 8.84, 9.81], [5.47, 1.93, 10.85], [4.97, 2.82, 7.37], [0.35, 3.02, 10.53], [9.22, 9.43, 6.25], [11.86, 6.41, 3.1], [4.5, 6.54, 13.89], [6.95, 11.67, 11.09], [9.32, 12.86, 4.3], [2.23, 0.95, 8.76], [3.06, 12.16, 11.09], [1.2, 13.04, 13.99], [11.1, 1.83, 9.92], [3.34, 8.72, 2.53], [7.97, 5.51, 1.17], [9.91, 9.56, 2.14], [4.46, 13.67, 1.3], [11.64, 5.32, 10.38], [5.94, 10.98, 3.5], [3.26, 9.96, 5.98], [12.42, 1.35, 13.55], [11.82, 12.47, 1.4], [9.47, 3.72, 12.57], [13.52, 13.37, 10.4], [8.99, 0.32, 12.06], [14.03, 4.02, 5.02], [7.73, 3.4, 4.73], [1.02, 5.67, 1.66], [7.93, 12.37, 0.9], [7.85, 7.04, 4.3], [11.58, 7.74, 13.25], [7.75, 7.76, 8.56], [12.28, 10.12, 4.82], [1.33, 12.04, 3.35], [0.71, 7.83, 5.04], [10.57, 11.05, 12.56], [8.18, 4.26, 9.31], [0.48, 0.86, 5.39], [5.08, 10.37, 0.1], [0.73, 6.41, 11.91], [4.11, 6.33, 8.58], [7.03, 1.91, 0.64], [10.99, 1.34, 6.4], [3.72, 5.82, 5.25], [3.27, 3.07, 14.21], [4.59, 8.9, 10.77], [0.88, 5.72, 8.25], [12.03, 1.7, 3.16], [10.21, 12.29, 8.94], [7.65, 8.06, 13.03], [4.34, 2.39, 3.64], [13.9, 9.22, 1.47], [0.73, 10.23, 8.59]]}}, "density": {"method": "The volume that VASP's r²SCAN+rVV10 gave after the learned potential's quench.", "known_error": "It was about 4% under the measured density in 32 chalcogenide glasses and films.", "g_per_cm3": 4.63}, "thermal_conductivity": {"method": "Calculated by the harmonic theory of Allen and Feldman, in r²SCAN+rVV10 without spin, by our plane-wave PAW DFT code. That relaxed the cell's atoms again at its volume, to 0.003 eV/Å, and found its force constants by perturbation theory, at 300 eV and Γ. They were interpolated to 4×4×4 wavevectors, with the long-ranged forces of the Born charges. A mode's diffusivity sums its couplings to the others by the heat flux, and we gave that sum's delta function a Gaussian's standard deviation of 0.39 meV, which is four spacings of the lower half of the modes. The modes have Bose–Einstein statistics, and the structure is frozen at every temperature. Anharmonicity, the long free paths of sound waves, any electrons' heat and a film's interfaces are left out.", "known_error": "It usually reads low, and it failed its check on changes. For about 35 chalcogenide glasses and films at room temperature, it gave a median of about 0.75 of the measured value, and 0.6 to 1.15 for eight in ten. Most bulk selenides read about 0.7, as did Ge₂Sb₂Te₅, the best-measured film, while one laboratory's films and two Te-rich glasses mostly read high. It followed the changes among bulk Ge–Ga–Se glasses, but among like tellurides it did worse than assuming none. Other temperatures are unchecked, and many such glasses soften or crystallise below 600 K.", "at_300_k_w_per_m_k": 0.176, "along_x_y_and_z_at_300_k_w_per_m_k": [0.174, 0.18, 0.174], "by_temperature_w_per_m_k": {"100 K": 0.157, "150 K": 0.168, "200 K": 0.172, "250 K": 0.175, "300 K": 0.176, "400 K": 0.177, "500 K": 0.178, "600 K": 0.178}}, "dielectric_response": {"method": "Perturbation theory in r²SCAN+rVV10 by our DFT code, on one shifted k-point, with the ions' part from the harmonic modes at Γ. One soft mode can dominate that part in a cell.", "known_error": "These weren't checked against measurements, and defect levels in a quenched cell's gap can inflate them. In 99 chalcogenide cells the electronic constant was a median 6% above that of a method in VASP, and the static one 9%.", "electronic_dielectric_constant": 8.4, "static_dielectric_constant": 15.1, "mean_born_charges_e": {"Ge": 2.15, "Sb": 2.73, "Se": -1.66}}, "run_times": ["r²SCAN+rVV10 relaxation, perturbation theory with a field and Allen–Feldman sums in our DFT code (101 atoms): 1,000 s on 16 vCPUs (AMD EPYC)."]}